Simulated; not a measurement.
{"material": "amorphous Si₃₇Hf₃₆Al₂₇ oxide", "family": "amorphous high-κ oxides", "design": {"base": "Al", "second": "Hf", "second_percent": 36, "third": "Si", "third_percent": 37, "fourth": null, "fourth_percent": 0, "nitrogen": 0}, "nominal_atomic_percent": {"Al": 9.42, "Hf": 12.57, "O": 65.1, "Si": 12.91}, "method": "One cell of this glass, which learned potentials quenched from the melt and DFT then relaxed. One cell's values scatter about the glass's. Springs kept the hot anions from pairing. So fast a quench leaves more disorder than a real glass has, and the composition may really crystallise or unmix. VASP then calculated the cells in r²SCAN+rVV10 at one k-point, without spin. A cell counts as relaxed if no force is over 0.15 eV/Å. A learned potential proposes how the ions follow a strain or a field, and directions in which it slides are pinned. That can leave one cell's modulus a fifth too high. The moduli are Voigt's averages, an upper bound. Neighbours are counted within 1.32 times the cation's usual distance to its three nearest anions, and their means are over the cations. The mean bond length averages each kind of bond's median. The formation energy is from the elements' crystals and molecules, whose runs had their own cutoff and k-meshes, with no correction. The electrons' responses are plain r²SCAN's. The spectrum is of independent electrons on a finer mesh, with the empty bands raised by HSE06's shift. Tauc's line is fitted where α is 30,000 to 200,000 per cm, and no gap is given where it ends well below the cells' lowest transitions. The index is at 633 nm, from ε∞ in a finite field, with that spectrum's dispersion.", "check_against_measurements": {"summary": "Against measurements on dense films and bulk glasses of oxides and oxynitrides, this method's mean error, and its root-mean-square error in a change, were: density 1% low and 5% (45 cases); Young's modulus 18% low and 21% (29 cases); index 1% high and 3% (34 cases); dielectric constant κ 3% low and 37% (76 cases); Tauc gap 13% low and 23% (31 cases, and 1 with no value). Over amorphous materials of all sorts, they were 1% high and 2% for 50 bond lengths, and 1% high and 13% for 53 coordination numbers. No formation energy or thermal conductivity was compared.", "properties": {"density": {"bar": "met", "least_change_taken_as_resolved": "12%"}, "Young's modulus": {"bar": "missed, with an error in a change of 21% (23% among films), against a bar of 11% and 64% for predicting no change", "least_change_taken_as_resolved": "26%"}, "refractive index": {"bar": "missed, with an error in a change of 4.1% among films, against a bar of 3.5% and 19% for predicting no change", "least_change_taken_as_resolved": "7%"}, "dielectric constant κ": {"bar": "missed, with an error in a change of 37% (45% among films), against a bar of 15% and 90% for predicting no change", "least_change_taken_as_resolved": "57%"}, "Tauc gap": {"bar": "missed, with an error in a change of 23%, against a bar of 9% and 39% for predicting no change", "least_change_taken_as_resolved": "26%"}, "mean bond length": {"bar": "missed, with an error in a change of 2.7% among films, against a bar of 2% and 22% for predicting no change", "least_change_taken_as_resolved": "4%"}, "mean coordination number": {"bar": "missed, with an error in a change of 13% (15% among films), against a bar of 10% and 69% for predicting no change", "least_change_taken_as_resolved": "17%"}}}, "atoms_in_the_cell": {"Al": 10, "Hf": 13, "O": 67, "Si": 13}, "density_g_per_cm3": 5.292, "youngs_modulus_gpa": 119.094, "mean_coordination": 4.944, "mean_bond_length_angstrom": 1.887, "formation_energy_ev_per_atom": -3.293, "static_dielectric_constant": 10.678, "refractive_index": 1.776, "tauc_gap_ev": 5.761, "bulk_modulus_gpa": 84.272, "shear_modulus_gpa": 47.093, "electronic_dielectric_constant": 3.09, "hse06_gap_between_levels_at_gamma_ev": 5.466, "failures": [], "structure_from_the_learned_potential": {"cubic_cell_side_angstrom": 10.84, "positions_angstrom": {"Al": [[6.232, 9.607, 6.258], [9.833, 4.767, 2.113], [4.191, 0.259, 1.026], [5.04, 0.715, 8.926], [3.865, 3.874, 7.947], [7.188, 1.311, 7.397], [9.203, 5.432, 9.486], [1.065, 9.762, 0.691], [6.57, 4.581, 3.136], [1.947, 2.168, 9.226]], "Hf": [[8.198, 2.071, 1.93], [6.919, 9.716, 0.715], [8.742, 7.873, 6.758], [3.319, 2.788, 3.49], [6.467, 6.086, 7.916], [9.736, 0.17, 10.067], [0.799, 8.159, 8.891], [10.128, 7.496, 0.929], [3.517, 7.894, 0.158], [6.812, 6.443, 0.793], [8.607, 10.318, 4.125], [4.513, 3.703, 0.565], [0.097, 2.352, 4.356]], "O": [[6.513, 2.892, 0.488], [8.192, 3.989, 2.704], [7.006, 6.307, 3.192], [0.262, 1.736, 8.867], [4.282, 5.628, 7.838], [3.226, 5.777, 0.05], [8.194, 8.573, 3.417], [10.263, 3.066, 1.522], [3.148, 7.319, 6.293], [2.788, 8.708, 4.019], [7.976, 10.144, 9.952], [5.357, 10.51, 2.225], [0.424, 0.733, 0.782], [8.867, 5.554, 0.488], [4.601, 9.406, 5.754], [1.945, 9.563, 6.283], [3.984, 1.971, 1.502], [3.312, 8.011, 8.925], [4.271, 1.203, 4.124], [6.445, 1.96, 8.9], [10.651, 4.376, 3.851], [8.421, 6.404, 8.149], [5.283, 10.761, 10.499], [10.1, 9.47, 0.58], [6.537, 7.892, 7.051], [5.661, 4.966, 1.655], [10.41, 2.611, 6.281], [1.343, 0.915, 4.913], [7.903, 4.118, 9.253], [10.563, 4.571, 8.789], [5.987, 10.838, 7.544], [9.35, 1.429, 3.652], [8.039, 10.835, 1.984], [5.44, 8.09, 0.787], [6.558, 10.645, 4.588], [2.094, 3.855, 4.714], [3.368, 1.222, 8.904], [9.574, 6.49, 2.717], [3.072, 4.349, 2.111], [6.94, 2.271, 5.979], [10.23, 7.055, 9.791], [1.751, 6.226, 8.269], [10.771, 0.092, 6.948], [10.473, 9.777, 4.674], [0.678, 5.555, 1.369], [2.896, 9.904, 0.822], [0.591, 5.207, 6.298], [6.532, 1.913, 3.0], [4.452, 3.581, 9.522], [8.051, 8.007, 0.835], [1.513, 2.197, 2.676], [8.77, 6.707, 5.209], [8.817, 1.208, 8.033], [0.66, 10.021, 9.511], [1.352, 6.511, 4.129], [1.793, 2.85, 0.025], [2.822, 7.014, 2.091], [6.11, 6.184, 9.868], [2.082, 3.654, 8.061], [1.442, 7.998, 0.065], [6.504, 4.804, 6.431], [10.564, 8.18, 7.281], [5.378, 3.874, 4.26], [8.095, 9.69, 6.101], [8.619, 1.881, 10.673], [4.49, 3.074, 6.581], [0.711, 8.546, 2.346]], "Si": [[0.739, 10.444, 5.649], [3.186, 8.797, 5.584], [2.29, 5.581, 1.38], [1.812, 7.755, 3.193], [0.99, 5.078, 4.745], [5.667, 0.641, 3.524], [3.22, 6.824, 7.807], [8.381, 7.012, 3.687], [10.301, 1.534, 7.46], [5.857, 3.461, 5.819], [0.924, 4.835, 7.829], [0.821, 2.262, 1.179], [7.398, 2.782, 9.961]]}}, "structure_relaxed_by_dft": {"cubic_cell_side_angstrom": 10.811, "positions_angstrom": {"Al": [[6.239, 9.566, 6.23], [9.8, 4.759, 2.102], [4.182, 0.253, 1.037], [5.015, 0.7, 8.897], [3.856, 3.846, 7.917], [7.165, 1.272, 7.365], [9.181, 5.417, 9.461], [1.061, 9.743, 0.669], [6.537, 4.565, 3.126], [1.938, 2.159, 9.206]], "Hf": [[8.175, 2.068, 1.914], [6.905, 9.685, 0.716], [8.735, 7.855, 6.745], [3.314, 2.77, 3.519], [6.461, 6.056, 7.896], [9.707, 0.17, 10.032], [0.824, 8.143, 8.858], [10.097, 7.48, 0.914], [3.511, 7.875, 0.166], [6.785, 6.424, 0.795], [8.614, 10.303, 4.118], [4.477, 3.687, 0.563], [0.091, 2.365, 4.349]], "O": [[6.475, 2.869, 0.484], [8.161, 3.986, 2.69], [6.976, 6.291, 3.182], [0.249, 1.743, 8.867], [4.275, 5.598, 7.803], [3.22, 5.754, 0.058], [8.178, 8.56, 3.411], [10.227, 3.064, 1.508], [3.103, 7.293, 6.271], [2.745, 8.72, 4.008], [7.943, 10.114, 9.908], [5.356, 10.472, 2.223], [0.425, 0.736, 0.781], [8.837, 5.537, 0.476], [4.632, 9.315, 5.689], [1.992, 9.584, 6.298], [3.971, 1.957, 1.532], [3.317, 7.986, 8.898], [4.261, 1.171, 4.138], [6.421, 1.937, 8.861], [10.606, 4.376, 3.839], [8.412, 6.392, 8.128], [5.263, 10.726, 10.472], [10.066, 9.449, 0.553], [6.538, 7.868, 7.036], [5.632, 4.945, 1.646], [10.379, 2.629, 6.274], [1.374, 0.956, 4.906], [7.852, 4.123, 9.217], [10.533, 4.538, 8.786], [5.949, 10.788, 7.516], [9.323, 1.433, 3.649], [8.043, 0.003, 1.96], [5.429, 8.063, 0.801], [6.568, 10.609, 4.579], [2.078, 3.866, 4.717], [3.344, 1.2, 8.882], [9.543, 6.475, 2.7], [3.06, 4.332, 2.13], [6.921, 2.244, 5.955], [10.212, 7.037, 9.752], [1.749, 6.197, 8.264], [10.769, 0.117, 6.935], [10.487, 9.766, 4.667], [0.668, 5.539, 1.371], [2.889, 9.87, 0.832], [0.567, 5.209, 6.294], [6.515, 1.91, 2.996], [4.439, 3.554, 9.489], [8.03, 7.986, 0.835], [1.5, 2.21, 2.677], [8.756, 6.686, 5.197], [8.791, 1.19, 8.005], [0.684, 10.005, 9.488], [1.316, 6.522, 4.127], [1.809, 2.853, 0.034], [2.807, 6.999, 2.097], [6.071, 6.168, 9.839], [2.072, 3.631, 8.028], [1.446, 7.975, 0.056], [6.486, 4.78, 6.403], [10.561, 8.177, 7.251], [5.343, 3.849, 4.24], [8.102, 9.688, 6.107], [8.594, 1.887, 10.628], [4.465, 3.042, 6.546], [0.688, 8.534, 2.319]], "Si": [[0.78, 10.445, 5.643], [3.187, 8.772, 5.564], [2.281, 5.558, 1.389], [1.785, 7.753, 3.182], [0.969, 5.085, 4.741], [5.66, 0.633, 3.525], [3.215, 6.795, 7.783], [8.355, 6.997, 3.676], [10.273, 1.549, 7.45], [5.839, 3.433, 5.794], [0.915, 4.813, 7.817], [0.82, 2.265, 1.183], [7.358, 2.774, 9.924]]}}, "run_times": ["melt and quench on the learned potential PET-MAD-S 1.6 (with VASP's single points, to correct its pressure), 6 runs (98 to 103 atoms): 5,758 to 7,038 s each on 4 vCPUs (AMD EPYC).", "r²SCAN+rVV10 relaxation in VASP, 6 runs (98 to 103 atoms): 233 to 736 s each on 16 vCPUs (AMD EPYC, Intel Xeon).", "r²SCAN response to a field in VASP, 4 runs (98 to 103 atoms): 1,355 to 2,813 s each on 16 vCPUs (AMD EPYC).", "r²SCAN+rVV10 force constants in VASP, 4 runs (98 to 103 atoms): 444 to 897 s each on 16 vCPUs (AMD EPYC, Intel Xeon).", "r²SCAN+rVV10 elastic constants in VASP, 6 runs (98 to 103 atoms): 907 to 1,389 s each on 16 vCPUs (AMD EPYC).", "HSE06 levels in VASP, 4 runs (98 to 103 atoms): 114 to 464 s each on 16 vCPUs (AMD EPYC, Intel Xeon).", "r²SCAN optical spectrum in VASP, 4 runs (98 to 103 atoms): 543 to 1,031 s each on 16 vCPUs (AMD EPYC, Intel Xeon)."]}